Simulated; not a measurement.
{"formula": "La2MgMoO6", "space_group": "P-1", "property": "quasiparticle band gap", "method": {"name": "G₀W₀ from r²SCAN, without phonons or spin–orbit coupling, but for the values that name the coupling", "program": "VASP 6.6.1", "known_error": "We have no test on such magnets, and in our tests on 16 magnetic insulators of 3d metals, G₀W₀ from r²SCAN missed the measured gap, mostly an optical one, by 0.35 eV on average and by 1.1 at worst, and was usually too narrow."}, "notes": ["The d orbitals of Mo are filled as in the ground state, but neither r²SCAN nor G₀W₀ has a U.", "Whether the gap is direct is judged in the zone of the magnetic cell, which is twice as large as the crystal's primitive cell and folds its bands.", "VASP gives the quasiparticle levels, in the ground state's magnetic order, and our own scripts extrapolate them in k-points and basis and interpolate them between k-points.", "The remaining notes are on the crystal's structure and ground state.", "The gap in r²SCAN+U may be too narrow, but a U on Mo or W can also open a gap in a crystal that is really a metal.", "r²SCAN+U can choose the wrong magnetic order, or give one to a crystal that really has none."], "caution": "Some of these results are doubtful; see the notes after them.", "structure": {"cell": {"a": 5.607, "b": 5.604, "c": 5.598, "alpha": 90.17, "beta": 118.8, "gamma": 119.79}, "sites": [["La", "2i", 0.4898, 0.7377, 0.2357], ["Mg", "1a", 0, 0, 0], ["Mo", "1g", 0, 0.5, 0.5], ["O", "2i", 0.0138, 0.6993, 0.8088], ["O", "2i", 0.0888, 0.8392, 0.3488], ["O", "2i", 0.4966, 0.3063, 0.1987]], "relaxed_in": "r²SCAN+U (U = 2.7 eV on Mo)", "starting_structure": "a calculated one from the Alexandria database"}, "values": {"band_gap_eV": 1.57, "gap_type": "indirect, but nearly direct", "least_direct_gap_eV": 1.62, "numerical_error_eV": 0.18, "band_gap_with_spin_orbit_eV": 1.54, "band_gap_in_r²SCAN_eV": 0.47, "quasiparticle_weight_at_valence_top": 0.74, "quasiparticle_weight_at_conduction_bottom": 0.73}, "ground_state": {"method": "r²SCAN+U", "program": "our DFT code", "energy_above_hull_meV_per_atom": 0, "band_gap_eV": 1.56, "magnetic_order": "antiferromagnetic"}, "notes_on_the_results": {"notes": ["Other k-points, in another valley or along a flat band, lie so near an edge in energy that whether the gap is direct is too close to tell.", "By their charge within the atoms' spheres, the states at the top are 56% Mo d and 21% O p, and those at the bottom 60% Mo d and 13% O p. In these runs r²SCAN's own gap is 0.47 eV. The electrons' permittivity ε∞, in the RPA on r²SCAN's orbitals, is 5.0 on the finest mesh. The quasiparticles' weights Z are 0.74 at the top and 0.73 at the bottom.", "Convergence: meshes of 2 and 8 k-points, with the screening and the empty bands cut off at 100 eV, put the two edge states 1.50 eV apart. Extrapolating the mesh changes that by +0.01 eV, and extrapolating the basis by +0.05 eV. These steps are numerical, and only their sum is G₀W₀'s gap. The basis's effect was found on a coarse mesh, in the chemical cell with parallel spins, with cutoffs of up to 400 eV, and carried to these states by a fit on their orbitals. The gap's numerical error is about ±0.18 eV, mostly from the basis.", "With spin–orbit coupling and the spins along c, the gap is 1.54 eV. The shifts are those of like states in self-consistent r²SCAN+U, at the edges' k-points and others near them in energy. That run has a U of 4 eV, starts from the collinear filling of the d orbitals, and tries no other.", "The remaining notes are on the crystal's structure and ground state.", "Learned potentials relaxed some other structures of this formula and put them higher, and DFT didn't calculate them, so one may still be lower."]}, "run_times": {"this_property": ["VASP, G₀W₀@r²SCAN quasiparticle energies with ground states in r²SCAN+U and r²SCAN, 4 runs (spin-polarised): from 3.3 min (10 atoms, 4 k-points, 336 bands, 100 eV screening cutoff) to 47 min (20 atoms, 2×2×2 k-mesh, 656 bands, 100 eV screening cutoff) on 16 vCPUs (AMD EPYC), summing to 74 min.", "VASP, G₀W₀@r²SCAN quasiparticle energies with ground states in r²SCAN+U and r²SCAN (10 atoms, 4 k-points, 2,336 bands, 400 eV screening cutoff, spin-polarised): 51 min on 32 vCPUs (AMD EPYC).", "VASP, r²SCAN+U band energies with and without spin–orbit coupling, including ground states in r²SCAN+U and r²SCAN (20 atoms, 2 k-points, spin-polarised): 39 min on 16 vCPUs (AMD EPYC).", "Together these used 57 vCPU-hours."]}}